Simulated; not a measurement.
{"formula": "Zr3N4", "space_group": "Fd-3m", "property": "electric field gradients and quadrupole couplings", "method": {"name": "r²SCAN", "program": "dft", "known_error": "In our tests on 74 crystals, 83 quadrupole couplings of various elements lay typically 10% from the measured ones, and within 25% four times in five, though small ones can be far off."}, "notes": ["The gradients are for atoms at rest. Vzz is the tensor's principal value of largest size. A coupling is the size of eQVzz/h, for the isotope's tabulated quadrupole moment Q (Stone, IAEA, INDC(NDS)-0833, 2021). A site's number counts its element's sites in the structure's order."], "caution": "The crystal's structure or ground state is in some doubt; see the notes after the results.", "values": {"sites": {"Zr1": {"Vzz_1e21_V_per_m2": 0.0}, "Zr2": {"Vzz_1e21_V_per_m2": -3.1, "asymmetry": 0.0, "isotope": "91Zr", "quadrupole_coupling_size_MHz": 13.2, "highest_NQR_line_MHz": 3.96}, "N": {"Vzz_1e21_V_per_m2": -0.12, "asymmetry": 0.0, "Vzz_axis": "along ⟨111⟩ (towards a neighbouring Zr)", "isotope": "14N", "quadrupole_coupling_size_MHz": 0.059, "highest_NQR_line_MHz": 0.045}}}, "structure": {"origin_choice": 2, "cell": {"a": 9.138}, "sites": [["Zr", "8a", 0.125, 0.125, 0.125], ["Zr", "16d", 0.5, 0.5, 0.5], ["N", "32e", 0.2579, 0.2579, 0.2579]], "relaxed_in": "r²SCAN", "starting_structure": "a calculated one from the Materials Project"}, "ground_state": {"method": "r²SCAN", "program": "dft", "energy_above_hull_meV_per_atom": 43, "magnetic_order": "none"}, "notes_on_the_results": {"notes": ["Among the atoms of N, Vzz lies along 4 different directions.", "By Löwdin's projections, N's p orbital along the axis of Vzz holds 1.41 electrons, and the two across it 1.45 each on average. These counts move charge from anions to cations, so they compare only between sites with like neighbours, and to about 0.03 electron. In our tests an imbalance of under 0.2 electron followed the gradient poorly.", "The remaining notes are on the crystal's structure and ground state.", "The crystal lies 43 meV per atom above another structure of this formula, one from the Materials Project in space group Pnma.", "At its size, the gap in r²SCAN is typically 20 to 40% too narrow, by our tests, and can be under half the real one."]}, "run_times": {"this_property": ["r²SCAN single point with electric field gradients (14 atoms, 6×6×6 k-mesh): 5 s on 4 vCPUs (AMD EPYC).", "r²SCAN single point (14 atoms, 6×6×6 k-mesh): 6 s on 4 vCPUs (AMD EPYC).", "Together these used 44 vCPU-seconds."]}}